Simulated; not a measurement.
{"material": "amorphous Ti₀.₈Sc₀.₂O₁.₉ on GaN", "family": "amorphous insulators on GaN and silicon carbide", "design": {"channel": "GaN", "host": "Ti", "guest": "Sc", "share": 0.2, "nitrogen": 0}, "what": "one periodic stack of amorphous Ti₀.₈Sc₀.₂O₁.₉ and GaN(0001), with two interfaces", "formula": "Ga120Sc8Ti32H18N120O85", "method": "Quenched from the melt with the learned potential PET-MAD, and partly relaxed in r²SCAN with the channel's inner planes held. The barriers use this stack's line-up, HSE06 edges for the channel, and dielectric-dependent PBE0 edges for the vibrating glass. The channel is two mirrored halves, whose backs are capped with hydrogen and face each other across a gap.", "check_against_measurements": {"summary": "Barriers for holes were compared with 18 photoemission values from three groups, mostly of simple oxides on GaN. A change of insulator within one group's values was 0.63 eV off, against 1.03 eV for predicting no change, but among the metal oxides alone it was hardly better than predicting no change. Barriers for electrons failed the same check (1.6 eV off, no better than no change), and oxynitrides, the interface's own dipole and the other properties are unchecked.", "properties": {"barrier for holes": {"bar": "missed, with an error in a change of 0.63 eV, where 0.5 was allowed and predicting no change gives 1.03", "least_change_taken_as_resolved": "0.65 eV"}}, "failed": {"barrier for electrons": "an error in a change of 1.63 eV, against a bar of 0.50 and 1.60 for predicting no change"}}, "known_limit": "Against 12 measured cases on GaN and SiC, ten of this method's conduction edges were within about 0.8 eV, as often high as low. MgO's was about 3 eV too low, and that of an oxide of Al and Ti 1.5 eV too high. So a change in the barrier for electrons between insulators was no better than predicting none.", "caveats": ["By our own rule, a cell is partly crystallised if its cations' strongest Bragg peak is over half a perfect crystal's. Glassy ones have 0.15 to 0.4 of it, and some lie between.", "The hybrid's gaps of these glasses can miss those of real films by about 2 eV either way. Silica's is 9.9 eV against a measured 8.9 (Afanas'ev and Stesmans, 2000), and MgO's barriers on GaN are 2.3 eV for holes and 0.1 for electrons, against a measured 1.2 and 2.8 (Supardan and colleagues, 2019)."], "against_photoemission": "This very pair wasn't compared. In the check's TiO₂ on GaN, the insulator's conduction edge over the channel's valence edge is 0.53 eV above one group's measured value, and the barrier for holes is 0.34 eV above one group's measured value. This design may miss by another amount.", "quench_ps": 13.8, "partly_crystallised": false, "strongest_bragg_peak_of_the_cations": 0.363, "barriers_ev": {"electrons": 0.671, "holes": 0.946}, "r2scan_gap_at_one_k_point_ev": 2.338, "largest_force_left_ev_angstrom": 0.074, "structure_from_learned_potential": {"lattice_angstrom": [[9.567, 5.524, 0.0], [-9.567, 5.524, 0.0], [0.0, 0.0, 45.676]], "sites_fractional": [["Ga", 0.9961, 0.5028, 0.6154], ["Ga", 0.1672, 0.8404, 0.6129], ["Ga", 0.9992, 0.0066, 0.6136], ["Ga", 0.1649, 0.3402, 0.6144], ["Ga", 0.3274, 0.6693, 0.6143], ["Ga", 0.3357, 0.1724, 0.6136], ["Ga", 0.497, 0.5066, 0.6132], ["Ga", 0.6656, 0.8372, 0.612], ["Ga", 0.4982, 0.9992, 0.616], ["Ga", 0.6621, 0.3373, 0.6134], ["Ga", 0.8334, 0.6749, 0.6153], ["Ga", 0.8291, 0.1732, 0.6149], ["N", 0.1606, 0.669, 0.6002], ["N", 0.3371, 0.006, 0.5998], ["N", 0.1675, 0.1734, 0.6012], ["N", 0.3296, 0.5048, 0.5996], ["N", 0.4958, 0.8333, 0.6003], ["N", 0.4993, 0.3417, 0.5994], ["N", 0.6668, 0.6706, 0.5998], ["N", 0.8321, 0.0082, 0.6], ["N", 0.6599, 0.1675, 0.6005], ["N", 0.8318, 0.5062, 0.6014], ["N", 0.9999, 0.8395, 0.6001], ["N", 0.9967, 0.3369, 0.6004], ["Ga", 0.1656, 0.6664, 0.5575], ["Ga", 0.3347, 0.001, 0.5574], ["Ga", 0.167, 0.1679, 0.5578], ["Ga", 0.3327, 0.5006, 0.5573], ["Ga", 0.4989, 0.8333, 0.5575], ["Ga", 0.5001, 0.3345, 0.5571], ["Ga", 0.667, 0.6667, 0.5573], ["Ga", 0.8335, 0.0017, 0.5573], ["Ga", 0.6654, 0.166, 0.5578], ["Ga", 0.8337, 0.5012, 0.558], ["Ga", 0.9999, 0.8338, 0.5574], ["Ga", 0.9994, 0.3337, 0.5577], ["N", 0.0, 0.5, 0.5434], ["N", 0.1667, 0.8333, 0.5434], ["N", 0.0, 0.0, 0.5434], ["N", 0.1667, 0.3333, 0.5434], ["N", 0.3333, 0.6667, 0.5434], ["N", 0.3333, 0.1667, 0.5434], ["N", 0.5, 0.5, 0.5434], ["N", 0.6667, 0.8333, 0.5434], ["N", 0.5, 0.0, 0.5434], ["N", 0.6667, 0.3333, 0.5434], ["N", 0.8333, 0.6667, 0.5434], ["N", 0.8333, 0.1667, 0.5434], ["Ga", 0.0, 0.5, 0.5005], ["Ga", 0.1667, 0.8333, 0.5005], ["Ga", 0.0, 0.0, 0.5005], ["Ga", 0.1667, 0.3333, 0.5005], ["Ga", 0.3333, 0.6667, 0.5005], ["Ga", 0.3333, 0.1667, 0.5005], ["Ga", 0.5, 0.5, 0.5005], ["Ga", 0.6667, 0.8333, 0.5005], ["Ga", 0.5, 0.0, 0.5005], ["Ga", 0.6667, 0.3333, 0.5005], ["Ga", 0.8333, 0.6667, 0.5005], ["Ga", 0.8333, 0.1667, 0.5005], ["N", 0.1667, 0.6667, 0.4865], ["N", 0.3333, 1.0, 0.4865], ["N", 0.1667, 0.1667, 0.4865], ["N", 0.3333, 0.5, 0.4865], ["N", 0.5, 0.8333, 0.4865], ["N", 0.5, 0.3333, 0.4865], ["N", 0.6667, 0.6667, 0.4865], ["N", 0.8333, 1.0, 0.4865], ["N", 0.6667, 0.1667, 0.4865], ["N", 0.8333, 0.5, 0.4865], ["N", 0.0, 0.8333, 0.4865], ["N", 1.0, 0.3333, 0.4865], ["Ga", 0.1667, 0.6667, 0.4437], ["Ga", 0.3333, 1.0, 0.4437], ["Ga", 0.1667, 0.1667, 0.4437], ["Ga", 0.3333, 0.5, 0.4437], ["Ga", 0.5, 0.8333, 0.4437], ["Ga", 0.5, 0.3333, 0.4437], ["Ga", 0.6667, 0.6667, 0.4437], ["Ga", 0.8333, 1.0, 0.4437], ["Ga", 0.6667, 0.1667, 0.4437], ["Ga", 0.8333, 0.5, 0.4437], ["Ga", 0.0, 0.8333, 0.4437], ["Ga", 1.0, 0.3333, 0.4437], ["N", 0.0, 0.5, 0.4297], ["N", 0.1667, 0.8333, 0.4297], ["N", 0.0, 0.0, 0.4297], ["N", 0.1667, 0.3333, 0.4297], ["N", 0.3333, 0.6667, 0.4297], ["N", 0.3333, 0.1667, 0.4297], ["N", 0.5, 0.5, 0.4297], ["N", 0.6667, 0.8333, 0.4297], ["N", 0.5, 0.0, 0.4297], ["N", 0.6667, 0.3333, 0.4297], ["N", 0.8333, 0.6667, 0.4297], ["N", 0.8333, 0.1667, 0.4297], ["Ga", 0.0, 0.5, 0.3868], ["Ga", 0.1667, 0.8333, 0.3868], ["Ga", 0.0, 0.0, 0.3868], ["Ga", 0.1667, 0.3333, 0.3868], ["Ga", 0.3333, 0.6667, 0.3868], ["Ga", 0.3333, 0.1667, 0.3868], ["Ga", 0.5, 0.5, 0.3868], ["Ga", 0.6667, 0.8333, 0.3868], ["Ga", 0.5, 0.0, 0.3868], ["Ga", 0.6667, 0.3333, 0.3868], ["Ga", 0.8333, 0.6667, 0.3868], ["Ga", 0.8333, 0.1667, 0.3868], ["N", 0.1667, 0.6667, 0.3728], ["N", 0.3333, 1.0, 0.3728], ["N", 0.1667, 0.1667, 0.3728], ["N", 0.3333, 0.5, 0.3728], ["N", 0.5, 0.8333, 0.3728], ["N", 0.5, 0.3333, 0.3728], ["N", 0.6667, 0.6667, 0.3728], ["N", 0.8333, 1.0, 0.3728], ["N", 0.6667, 0.1667, 0.3728], ["N", 0.8333, 0.5, 0.3728], ["N", 0.0, 0.8333, 0.3728], ["N", 1.0, 0.3333, 0.3728], ["H", 0.3333, 1.0, 0.3505], ["H", 0.1667, 0.1667, 0.3505], ["H", 0.3333, 0.5, 0.3505], ["H", 0.5, 0.8333, 0.3505], ["H", 0.6667, 0.6667, 0.3505], ["H", 0.6667, 0.1667, 0.3505], ["H", 0.8333, 0.5, 0.3505], ["H", 0.0, 0.8333, 0.3505], ["H", 1.0, 0.3333, 0.3505], ["Ga", 0.0008, 0.4972, 0.9996], ["Ga", 0.1683, 0.8321, 0.9995], ["Ga", 0.9987, 0.9969, 0.0003], ["Ga", 0.1676, 0.3348, 0.999], ["Ga", 0.3337, 0.6643, 0.0008], ["Ga", 0.3339, 0.165, 0.0017], ["Ga", 0.5023, 0.4976, 0.0008], ["Ga", 0.6652, 0.8299, 0.9977], ["Ga", 0.4977, 0.9981, 0.0005], ["Ga", 0.6665, 0.3304, 0.0011], ["Ga", 0.8335, 0.6627, 0.9997], ["Ga", 0.8326, 0.1626, 0.001], ["N", 0.1662, 0.6639, 0.0141], ["N", 0.3309, 0.9968, 0.0151], ["N", 0.1658, 0.1666, 0.0131], ["N", 0.3362, 0.4992, 0.0141], ["N", 0.5016, 0.8322, 0.0134], ["N", 0.5008, 0.3315, 0.0152], ["N", 0.6691, 0.6681, 0.0135], ["N", 0.83, 0.9945, 0.0141], ["N", 0.6657, 0.1631, 0.0143], ["N", 0.8341, 0.4966, 0.0144], ["N", 0.0006, 0.8305, 0.0134], ["N", 0.9994, 0.3306, 0.0141], ["Ga", 0.1664, 0.6663, 0.0567], ["Ga", 0.3329, 0.9992, 0.0572], ["Ga", 0.1664, 0.1671, 0.0564], ["Ga", 0.3338, 0.4998, 0.0567], ["Ga", 0.501, 0.8334, 0.0564], ["Ga", 0.5004, 0.3334, 0.0574], ["Ga", 0.6674, 0.6677, 0.0564], ["Ga", 0.8323, 0.9987, 0.0566], ["Ga", 0.6665, 0.1662, 0.057], ["Ga", 0.8338, 0.4996, 0.0568], ["Ga", 0.0003, 0.8328, 0.0564], ["Ga", 0.0002, 0.3333, 0.0567], ["N", 0.0, 0.5, 0.0709], ["N", 0.1667, 0.8333, 0.0709], ["N", 0.0, 0.0, 0.0709], ["N", 0.1667, 0.3333, 0.0709], ["N", 0.3333, 0.6667, 0.0709], ["N", 0.3333, 0.1667, 0.0709], ["N", 0.5, 0.5, 0.0709], ["N", 0.6667, 0.8333, 0.0709], ["N", 0.5, 0.0, 0.0709], ["N", 0.6667, 0.3333, 0.0709], ["N", 0.8333, 0.6667, 0.0709], ["N", 0.8333, 0.1667, 0.0709], ["Ga", 0.0, 0.5, 0.1137], ["Ga", 0.1667, 0.8333, 0.1137], ["Ga", 0.0, 0.0, 0.1137], ["Ga", 0.1667, 0.3333, 0.1137], ["Ga", 0.3333, 0.6667, 0.1137], ["Ga", 0.3333, 0.1667, 0.1137], ["Ga", 0.5, 0.5, 0.1137], ["Ga", 0.6667, 0.8333, 0.1137], ["Ga", 0.5, 0.0, 0.1137], ["Ga", 0.6667, 0.3333, 0.1137], ["Ga", 0.8333, 0.6667, 0.1137], ["Ga", 0.8333, 0.1667, 0.1137], ["N", 0.1667, 0.6667, 0.1277], ["N", 0.3333, 1.0, 0.1277], ["N", 0.1667, 0.1667, 0.1277], ["N", 0.3333, 0.5, 0.1277], ["N", 0.5, 0.8333, 0.1277], ["N", 0.5, 0.3333, 0.1277], ["N", 0.6667, 0.6667, 0.1277], ["N", 0.8333, 1.0, 0.1277], ["N", 0.6667, 0.1667, 0.1277], ["N", 0.8333, 0.5, 0.1277], ["N", 0.0, 0.8333, 0.1277], ["N", 1.0, 0.3333, 0.1277], ["Ga", 0.1667, 0.6667, 0.1706], ["Ga", 0.3333, 1.0, 0.1706], ["Ga", 0.1667, 0.1667, 0.1706], ["Ga", 0.3333, 0.5, 0.1706], ["Ga", 0.5, 0.8333, 0.1706], ["Ga", 0.5, 0.3333, 0.1706], ["Ga", 0.6667, 0.6667, 0.1706], ["Ga", 0.8333, 1.0, 0.1706], ["Ga", 0.6667, 0.1667, 0.1706], ["Ga", 0.8333, 0.5, 0.1706], ["Ga", 0.0, 0.8333, 0.1706], ["Ga", 1.0, 0.3333, 0.1706], ["N", 0.0, 0.5, 0.1846], ["N", 0.1667, 0.8333, 0.1846], ["N", 0.0, 0.0, 0.1846], ["N", 0.1667, 0.3333, 0.1846], ["N", 0.3333, 0.6667, 0.1846], ["N", 0.3333, 0.1667, 0.1846], ["N", 0.5, 0.5, 0.1846], ["N", 0.6667, 0.8333, 0.1846], ["N", 0.5, 0.0, 0.1846], ["N", 0.6667, 0.3333, 0.1846], ["N", 0.8333, 0.6667, 0.1846], ["N", 0.8333, 0.1667, 0.1846], ["Ga", 0.0, 0.5, 0.2274], ["Ga", 0.1667, 0.8333, 0.2274], ["Ga", 0.0, 0.0, 0.2274], ["Ga", 0.1667, 0.3333, 0.2274], ["Ga", 0.3333, 0.6667, 0.2274], ["Ga", 0.3333, 0.1667, 0.2274], ["Ga", 0.5, 0.5, 0.2274], ["Ga", 0.6667, 0.8333, 0.2274], ["Ga", 0.5, 0.0, 0.2274], ["Ga", 0.6667, 0.3333, 0.2274], ["Ga", 0.8333, 0.6667, 0.2274], ["Ga", 0.8333, 0.1667, 0.2274], ["N", 0.1667, 0.6667, 0.2415], ["N", 0.3333, 1.0, 0.2415], ["N", 0.1667, 0.1667, 0.2415], ["N", 0.3333, 0.5, 0.2415], ["N", 0.5, 0.8333, 0.2415], ["N", 0.5, 0.3333, 0.2415], ["N", 0.6667, 0.6667, 0.2415], ["N", 0.8333, 1.0, 0.2415], ["N", 0.6667, 0.1667, 0.2415], ["N", 0.8333, 0.5, 0.2415], ["N", 0.0, 0.8333, 0.2415], ["N", 1.0, 0.3333, 0.2415], ["H", 0.3333, 1.0, 0.2638], ["H", 0.1667, 0.1667, 0.2638], ["H", 0.3333, 0.5, 0.2638], ["H", 0.5, 0.8333, 0.2638], ["H", 0.6667, 0.6667, 0.2638], ["H", 0.6667, 0.1667, 0.2638], ["H", 0.8333, 0.5, 0.2638], ["H", 0.0, 0.8333, 0.2638], ["H", 1.0, 0.3333, 0.2638], ["O", 0.5587, 0.1107, 0.8071], ["O", 0.3626, 0.1682, 0.9621], ["O", 0.289, 0.6701, 0.6545], ["O", 0.4239, 0.5609, 0.7604], ["Ti", 0.4398, 0.4043, 0.7713], ["O", 0.6696, 0.8369, 0.9554], ["Ti", 0.8702, 0.1537, 0.7246], ["Ti", 0.8175, 0.3409, 0.6776], ["O", 0.15, 0.8587, 0.81], ["O", 0.3309, 0.5127, 0.9083], ["O", 0.3747, 0.0182, 0.9094], ["O", 0.6616, 0.3465, 0.654], ["O", 0.8632, 0.1891, 0.8613], ["O", 0.5846, 0.7194, 0.7008], ["Ti", 0.3547, 0.0687, 0.7411], ["O", 0.1691, 0.8934, 0.8615], ["Ti", 0.4642, 0.54, 0.6901], ["Ti", 0.6233, 0.7035, 0.7717], ["O", 0.9861, 0.3113, 0.7815], ["O", 0.2034, 0.8778, 0.652], ["O", 0.5389, 0.4987, 0.9617], ["O", 0.6556, 0.2583, 0.7042], ["O", 0.0306, 0.6017, 0.8039], ["Ti", 0.1161, 0.7561, 0.7762], ["Ti", 0.3304, 0.816, 0.9384], ["O", 0.9537, 0.6179, 0.8633], ["O", 0.588, 0.9741, 0.8581], ["Ti", 0.491, 0.1652, 0.9405], ["Sc", 0.684, 0.4154, 0.7341], ["Ti", 0.0151, 0.195, 0.8756], ["O", 0.2397, 0.3019, 0.7854], ["O", 0.2306, 0.7063, 0.7617], ["O", 0.1642, 0.3823, 0.6539], ["Ti", 0.1637, 0.515, 0.6745], ["O", 0.8398, 0.7191, 0.655], ["O", 0.8328, 0.6284, 0.96], ["Ti", 0.5505, 0.56, 0.8401], ["O", 0.6615, 0.6232, 0.9116], ["O", 0.6802, 0.8535, 0.6524], ["Sc", 0.4831, 0.2149, 0.8291], ["Ti", 0.3141, 0.5636, 0.8653], ["O", 0.832, 0.1508, 0.9604], ["O", 0.5229, 0.3323, 0.9165], ["O", 0.4458, 0.9991, 0.7575], ["O", 0.3349, 0.6786, 0.9601], ["O", 0.7337, 0.1231, 0.7491], ["O", 0.4369, 0.8418, 0.7062], ["O", 0.4433, 0.2597, 0.7514], ["Sc", 0.8421, 0.7356, 0.8788], ["O", 0.0033, 0.4925, 0.9587], ["O", 0.2447, 0.1991, 0.9089], ["O", 0.9876, 0.4933, 0.6572], ["O", 0.7919, 0.4022, 0.7666], ["Ti", 0.9806, 0.7028, 0.7104], ["O", 0.5125, 0.4035, 0.7009], ["Sc", 0.1636, 0.9899, 0.8983], ["O", 0.94, 0.3191, 0.7054], ["Ti", 0.3129, 0.8804, 0.68], ["Ti", 0.5373, 0.0279, 0.891], ["O", 0.9745, 0.9876, 0.9604], ["O", 0.4933, 0.9604, 0.6571], ["O", 0.7714, 0.0024, 0.6995], ["Ti", 0.0718, 0.9724, 0.8313], ["O", 0.1507, 0.7257, 0.7006], ["O", 0.3546, 0.5112, 0.8289], ["O", 0.9664, 0.7142, 0.7509], ["Ti", 0.5056, 0.2549, 0.6801], ["O", 0.4798, 0.5353, 0.6524], ["O", 0.6651, 0.316, 0.9601], ["O", 0.4881, 0.3895, 0.8093], ["O", 0.0284, 0.3862, 0.9096], ["O", 0.4707, 0.9958, 0.9605], ["O", 0.4197, 0.3618, 0.862], ["O", 0.5492, 0.828, 0.7665], ["O", 0.9506, 0.8583, 0.7073], ["O", 0.6614, 0.1546, 0.9154], ["O", 0.841, 0.529, 0.7043], ["O", 0.9789, 0.0074, 0.6536], ["O", 0.962, 0.1324, 0.9127], ["Ti", 0.2659, 0.3062, 0.8309], ["O", 0.1736, 0.8185, 0.959], ["Ti", 0.3799, 0.361, 0.9018], ["O", 0.9966, 0.11, 0.7437], ["O", 0.6335, 0.6848, 0.81], ["Ti", 0.7057, 0.1268, 0.8363], ["Sc", 0.7754, 0.4231, 0.8682], ["O", 0.2362, 0.6648, 0.854], ["Ti", 0.6094, 0.0161, 0.7773], ["O", 0.1857, 0.3595, 0.8651], ["Sc", 0.3747, 0.6972, 0.7394], ["Ti", 0.0502, 0.1901, 0.7859], ["Ti", 0.8535, 0.0119, 0.9399], ["Ti", 0.8502, 0.8667, 0.6733], ["O", 0.1789, 0.3771, 0.9601], ["O", 0.4861, 0.848, 0.9114], ["O", 0.0192, 0.9949, 0.7898], ["O", 0.1743, 0.9531, 0.7517], ["Ti", 0.6685, 0.4993, 0.9382], ["O", 0.7474, 0.0496, 0.8052], ["O", 0.7949, 0.8269, 0.7567], ["O", 0.5937, 0.2082, 0.8631], ["O", 0.7599, 0.8836, 0.9026], ["O", 0.9915, 0.8097, 0.9094], ["O", 0.9081, 0.8289, 0.8398], ["Ti", 0.6015, 0.7593, 0.9169], ["Sc", 0.0037, 0.6622, 0.9333], ["Ti", 0.174, 0.4924, 0.9332], ["O", 0.6928, 0.5429, 0.8571], ["O", 0.8031, 0.3454, 0.8279], ["Ti", 0.1116, 0.7227, 0.8432], ["O", 0.6262, 0.5334, 0.7593], ["O", 0.3675, 0.0567, 0.7001], ["Ti", 0.9778, 0.9268, 0.7514], ["O", 0.2786, 0.1417, 0.829], ["O", 0.8073, 0.2096, 0.6537], ["O", 0.3767, 0.2024, 0.6526], ["O", 0.188, 0.6774, 0.9164], ["O", 0.8183, 0.4741, 0.9127], ["Sc", 0.8472, 0.3174, 0.9335], ["O", 0.0575, 0.0486, 0.8697], ["Ti", 0.905, 0.4147, 0.7944], ["O", 0.514, 0.6593, 0.8687], ["O", 0.2972, 0.534, 0.7045], ["O", 0.065, 0.1818, 0.8264], ["Ti", 0.5948, 0.8891, 0.684]]}, "structure_after_r2scan": {"lattice_angstrom": [[9.567, 5.524, 0.0], [-9.567, 5.524, 0.0], [0.0, 0.0, 45.676]], "sites_fractional": [["Ga", 0.9976, 0.4997, 0.6156], ["Ga", 0.1682, 0.838, 0.613], ["Ga", 0.0003, 0.0038, 0.6134], ["Ga", 0.1662, 0.3376, 0.6142], ["Ga", 0.3291, 0.6669, 0.6141], ["Ga", 0.3372, 0.1696, 0.6139], ["Ga", 0.4982, 0.5041, 0.6133], ["Ga", 0.6669, 0.8341, 0.6122], ["Ga", 0.4996, 0.9961, 0.616], ["Ga", 0.6636, 0.3348, 0.6137], ["Ga", 0.8346, 0.6718, 0.615], ["Ga", 0.8303, 0.17, 0.6147], ["N", 0.1619, 0.6666, 0.6003], ["N", 0.3383, 0.0034, 0.6], ["N", 0.1691, 0.171, 0.6013], ["N", 0.3313, 0.5029, 0.5996], ["N", 0.4977, 0.8312, 0.6002], ["N", 0.5009, 0.3393, 0.5996], ["N", 0.6678, 0.6679, 0.5997], ["N", 0.833, 0.005, 0.6], ["N", 0.6613, 0.1653, 0.6006], ["N", 0.8334, 0.5033, 0.6014], ["N", 0.0012, 0.8372, 0.6], ["N", 0.9978, 0.3344, 0.6003], ["Ga", 0.1656, 0.6661, 0.5576], ["Ga", 0.3349, 0.0007, 0.5575], ["Ga", 0.1673, 0.1676, 0.5578], ["Ga", 0.333, 0.5006, 0.5573], ["Ga", 0.4992, 0.8332, 0.5575], ["Ga", 0.5004, 0.3343, 0.5573], ["Ga", 0.667, 0.6665, 0.5573], ["Ga", 0.8335, 0.0014, 0.5574], ["Ga", 0.6654, 0.1658, 0.5578], ["Ga", 0.8339, 0.5008, 0.5581], ["Ga", 0.0001, 0.8335, 0.5574], ["Ga", 0.9995, 0.3336, 0.5577], ["N", 0.0, 0.5, 0.5434], ["N", 0.1667, 0.8333, 0.5434], ["N", 0.0, 0.0, 0.5434], ["N", 0.1667, 0.3333, 0.5434], ["N", 0.3333, 0.6667, 0.5434], ["N", 0.3333, 0.1667, 0.5434], ["N", 0.5, 0.5, 0.5434], ["N", 0.6667, 0.8333, 0.5434], ["N", 0.5, 0.0, 0.5434], ["N", 0.6667, 0.3333, 0.5434], ["N", 0.8333, 0.6667, 0.5434], ["N", 0.8333, 0.1667, 0.5434], ["Ga", 0.0, 0.5, 0.5005], ["Ga", 0.1667, 0.8333, 0.5005], ["Ga", 0.0, 0.0, 0.5005], ["Ga", 0.1667, 0.3333, 0.5005], ["Ga", 0.3333, 0.6667, 0.5005], ["Ga", 0.3333, 0.1667, 0.5005], ["Ga", 0.5, 0.5, 0.5005], ["Ga", 0.6667, 0.8333, 0.5005], ["Ga", 0.5, 0.0, 0.5005], ["Ga", 0.6667, 0.3333, 0.5005], ["Ga", 0.8333, 0.6667, 0.5005], ["Ga", 0.8333, 0.1667, 0.5005], ["N", 0.1667, 0.6667, 0.4865], ["N", 0.3333, 1.0, 0.4865], ["N", 0.1667, 0.1667, 0.4865], ["N", 0.3333, 0.5, 0.4865], ["N", 0.5, 0.8333, 0.4865], ["N", 0.5, 0.3333, 0.4865], ["N", 0.6667, 0.6667, 0.4865], ["N", 0.8333, 1.0, 0.4865], ["N", 0.6667, 0.1667, 0.4865], ["N", 0.8333, 0.5, 0.4865], ["N", 0.0, 0.8333, 0.4865], ["N", 1.0, 0.3333, 0.4865], ["Ga", 0.1667, 0.6667, 0.4437], ["Ga", 0.3333, 1.0, 0.4437], ["Ga", 0.1667, 0.1667, 0.4437], ["Ga", 0.3333, 0.5, 0.4437], ["Ga", 0.5, 0.8333, 0.4437], ["Ga", 0.5, 0.3333, 0.4437], ["Ga", 0.6667, 0.6667, 0.4437], ["Ga", 0.8333, 1.0, 0.4437], ["Ga", 0.6667, 0.1667, 0.4437], ["Ga", 0.8333, 0.5, 0.4437], ["Ga", 0.0, 0.8333, 0.4437], ["Ga", 1.0, 0.3333, 0.4437], ["N", 0.0, 0.5, 0.4297], ["N", 0.1667, 0.8333, 0.4297], ["N", 0.0, 0.0, 0.4297], ["N", 0.1667, 0.3333, 0.4297], ["N", 0.3333, 0.6667, 0.4297], ["N", 0.3333, 0.1667, 0.4297], ["N", 0.5, 0.5, 0.4297], ["N", 0.6667, 0.8333, 0.4297], ["N", 0.5, 0.0, 0.4297], ["N", 0.6667, 0.3333, 0.4297], ["N", 0.8333, 0.6667, 0.4297], ["N", 0.8333, 0.1667, 0.4297], ["Ga", 0.0, 0.5, 0.3868], ["Ga", 0.1667, 0.8333, 0.3868], ["Ga", 0.0, 0.0, 0.3868], ["Ga", 0.1667, 0.3333, 0.3868], ["Ga", 0.3333, 0.6667, 0.3868], ["Ga", 0.3333, 0.1667, 0.3868], ["Ga", 0.5, 0.5, 0.3868], ["Ga", 0.6667, 0.8333, 0.3868], ["Ga", 0.5, 0.0, 0.3868], ["Ga", 0.6667, 0.3333, 0.3868], ["Ga", 0.8333, 0.6667, 0.3868], ["Ga", 0.8333, 0.1667, 0.3868], ["N", 0.1667, 0.6667, 0.3728], ["N", 0.3333, 1.0, 0.3728], ["N", 0.1667, 0.1667, 0.3728], ["N", 0.3333, 0.5, 0.3728], ["N", 0.5, 0.8333, 0.3728], ["N", 0.5, 0.3333, 0.3728], ["N", 0.6667, 0.6667, 0.3728], ["N", 0.8333, 1.0, 0.3728], ["N", 0.6667, 0.1667, 0.3728], ["N", 0.8333, 0.5, 0.3728], ["N", 0.0, 0.8333, 0.3728], ["N", 1.0, 0.3333, 0.3728], ["H", 0.3333, 1.0, 0.3505], ["H", 0.1667, 0.1667, 0.3505], ["H", 0.3333, 0.5, 0.3505], ["H", 0.5, 0.8333, 0.3505], ["H", 0.6667, 0.6667, 0.3505], ["H", 0.6667, 0.1667, 0.3505], ["H", 0.8333, 0.5, 0.3505], ["H", 0.0, 0.8333, 0.3505], ["H", 1.0, 0.3333, 0.3505], ["Ga", 0.0009, 0.4973, 1.0], ["Ga", 0.1686, 0.8315, 0.9989], ["Ga", 0.0001, 0.997, 0.0001], ["Ga", 0.1681, 0.3351, 0.9986], ["Ga", 0.3344, 0.6642, 0.0007], ["Ga", 0.3339, 0.1645, 0.0015], ["Ga", 0.5025, 0.4971, 0.0008], ["Ga", 0.6671, 0.8313, 0.9986], ["Ga", 0.498, 0.9975, 0.0009], ["Ga", 0.6664, 0.3296, 0.0012], ["Ga", 0.8334, 0.6618, 0.9994], ["Ga", 0.8341, 0.163, 0.0011], ["N", 0.1673, 0.6644, 0.014], ["N", 0.3308, 0.9963, 0.0149], ["N", 0.1665, 0.1669, 0.013], ["N", 0.3365, 0.4991, 0.0139], ["N", 0.5022, 0.8319, 0.0136], ["N", 0.5009, 0.3306, 0.0152], ["N", 0.6697, 0.6678, 0.0135], ["N", 0.8323, 0.9955, 0.0142], ["N", 0.6667, 0.1627, 0.0144], ["N", 0.8337, 0.4962, 0.0144], ["N", 0.0009, 0.83, 0.013], ["N", 0.0006, 0.3309, 0.0141], ["Ga", 0.1666, 0.6666, 0.0566], ["Ga", 0.3326, 0.9991, 0.0571], ["Ga", 0.1665, 0.1672, 0.0563], ["Ga", 0.3336, 0.4998, 0.0566], ["Ga", 0.5008, 0.8332, 0.0566], ["Ga", 0.5003, 0.3331, 0.0573], ["Ga", 0.6675, 0.6675, 0.0564], ["Ga", 0.8328, 0.999, 0.0567], ["Ga", 0.6667, 0.1662, 0.057], ["Ga", 0.8336, 0.4996, 0.0568], ["Ga", 0.0003, 0.8327, 0.0562], ["Ga", 0.0004, 0.3334, 0.0567], ["N", 0.0, 0.5, 0.0709], ["N", 0.1667, 0.8333, 0.0709], ["N", 0.0, 0.0, 0.0709], ["N", 0.1667, 0.3333, 0.0709], ["N", 0.3333, 0.6667, 0.0709], ["N", 0.3333, 0.1667, 0.0709], ["N", 0.5, 0.5, 0.0709], ["N", 0.6667, 0.8333, 0.0709], ["N", 0.5, 0.0, 0.0709], ["N", 0.6667, 0.3333, 0.0709], ["N", 0.8333, 0.6667, 0.0709], ["N", 0.8333, 0.1667, 0.0709], ["Ga", 0.0, 0.5, 0.1137], ["Ga", 0.1667, 0.8333, 0.1137], ["Ga", 0.0, 0.0, 0.1137], ["Ga", 0.1667, 0.3333, 0.1137], ["Ga", 0.3333, 0.6667, 0.1137], ["Ga", 0.3333, 0.1667, 0.1137], ["Ga", 0.5, 0.5, 0.1137], ["Ga", 0.6667, 0.8333, 0.1137], ["Ga", 0.5, 0.0, 0.1137], ["Ga", 0.6667, 0.3333, 0.1137], ["Ga", 0.8333, 0.6667, 0.1137], ["Ga", 0.8333, 0.1667, 0.1137], ["N", 0.1667, 0.6667, 0.1277], ["N", 0.3333, 1.0, 0.1277], ["N", 0.1667, 0.1667, 0.1277], ["N", 0.3333, 0.5, 0.1277], ["N", 0.5, 0.8333, 0.1277], ["N", 0.5, 0.3333, 0.1277], ["N", 0.6667, 0.6667, 0.1277], ["N", 0.8333, 1.0, 0.1277], ["N", 0.6667, 0.1667, 0.1277], ["N", 0.8333, 0.5, 0.1277], ["N", 0.0, 0.8333, 0.1277], ["N", 1.0, 0.3333, 0.1277], ["Ga", 0.1667, 0.6667, 0.1706], ["Ga", 0.3333, 1.0, 0.1706], ["Ga", 0.1667, 0.1667, 0.1706], ["Ga", 0.3333, 0.5, 0.1706], ["Ga", 0.5, 0.8333, 0.1706], ["Ga", 0.5, 0.3333, 0.1706], ["Ga", 0.6667, 0.6667, 0.1706], ["Ga", 0.8333, 1.0, 0.1706], ["Ga", 0.6667, 0.1667, 0.1706], ["Ga", 0.8333, 0.5, 0.1706], ["Ga", 0.0, 0.8333, 0.1706], ["Ga", 1.0, 0.3333, 0.1706], ["N", 0.0, 0.5, 0.1846], ["N", 0.1667, 0.8333, 0.1846], ["N", 0.0, 0.0, 0.1846], ["N", 0.1667, 0.3333, 0.1846], ["N", 0.3333, 0.6667, 0.1846], ["N", 0.3333, 0.1667, 0.1846], ["N", 0.5, 0.5, 0.1846], ["N", 0.6667, 0.8333, 0.1846], ["N", 0.5, 0.0, 0.1846], ["N", 0.6667, 0.3333, 0.1846], ["N", 0.8333, 0.6667, 0.1846], ["N", 0.8333, 0.1667, 0.1846], ["Ga", 0.0, 0.5, 0.2274], ["Ga", 0.1667, 0.8333, 0.2274], ["Ga", 0.0, 0.0, 0.2274], ["Ga", 0.1667, 0.3333, 0.2274], ["Ga", 0.3333, 0.6667, 0.2274], ["Ga", 0.3333, 0.1667, 0.2274], ["Ga", 0.5, 0.5, 0.2274], ["Ga", 0.6667, 0.8333, 0.2274], ["Ga", 0.5, 0.0, 0.2274], ["Ga", 0.6667, 0.3333, 0.2274], ["Ga", 0.8333, 0.6667, 0.2274], ["Ga", 0.8333, 0.1667, 0.2274], ["N", 0.1667, 0.6667, 0.2415], ["N", 0.3333, 1.0, 0.2415], ["N", 0.1667, 0.1667, 0.2415], ["N", 0.3333, 0.5, 0.2415], ["N", 0.5, 0.8333, 0.2415], ["N", 0.5, 0.3333, 0.2415], ["N", 0.6667, 0.6667, 0.2415], ["N", 0.8333, 1.0, 0.2415], ["N", 0.6667, 0.1667, 0.2415], ["N", 0.8333, 0.5, 0.2415], ["N", 0.0, 0.8333, 0.2415], ["N", 1.0, 0.3333, 0.2415], ["H", 0.3333, 1.0, 0.2638], ["H", 0.1667, 0.1667, 0.2638], ["H", 0.3333, 0.5, 0.2638], ["H", 0.5, 0.8333, 0.2638], ["H", 0.6667, 0.6667, 0.2638], ["H", 0.6667, 0.1667, 0.2638], ["H", 0.8333, 0.5, 0.2638], ["H", 0.0, 0.8333, 0.2638], ["H", 1.0, 0.3333, 0.2638], ["O", 0.5632, 0.0905, 0.807], ["O", 0.3586, 0.164, 0.9617], ["O", 0.2946, 0.6659, 0.6544], ["O", 0.431, 0.5451, 0.7593], ["Ti", 0.4464, 0.3901, 0.7717], ["O", 0.6766, 0.843, 0.9565], ["Ti", 0.8738, 0.1363, 0.7243], ["Ti", 0.822, 0.3292, 0.6777], ["O", 0.1773, 0.8572, 0.8087], ["O", 0.3238, 0.4993, 0.9064], ["O", 0.3765, 0.0113, 0.9102], ["O", 0.6672, 0.3382, 0.6543], ["O", 0.8752, 0.1775, 0.8587], ["O", 0.5816, 0.7042, 0.7017], ["Ti", 0.3642, 0.0565, 0.7408], ["O", 0.1825, 0.8825, 0.8616], ["Ti", 0.464, 0.5247, 0.6905], ["Ti", 0.6303, 0.688, 0.7709], ["O", 0.9932, 0.2971, 0.7874], ["O", 0.2049, 0.8704, 0.6522], ["O", 0.5372, 0.4961, 0.9618], ["O", 0.6594, 0.2464, 0.7042], ["O", 0.0321, 0.5942, 0.8038], ["Ti", 0.1262, 0.7469, 0.7761], ["Ti", 0.3309, 0.8129, 0.9381], ["O", 0.9733, 0.5843, 0.8638], ["O", 0.6013, 0.9661, 0.8597], ["Ti", 0.4897, 0.1601, 0.9412], ["Sc", 0.6924, 0.4012, 0.7348], ["Ti", 0.0197, 0.1702, 0.8731], ["O", 0.2447, 0.2836, 0.786], ["O", 0.2354, 0.6912, 0.7611], ["O", 0.1687, 0.3777, 0.6537], ["Ti", 0.1692, 0.5108, 0.6743], ["O", 0.8426, 0.7106, 0.6548], ["O", 0.8311, 0.6268, 0.9597], ["Ti", 0.5589, 0.5538, 0.8403], ["O", 0.6586, 0.6272, 0.9123], ["O", 0.6813, 0.8397, 0.6525], ["Sc", 0.4941, 0.2013, 0.8278], ["Ti", 0.3176, 0.5517, 0.8631], ["O", 0.8384, 0.1534, 0.9605], ["O", 0.5189, 0.3279, 0.9166], ["O", 0.4536, 0.9836, 0.7568], ["O", 0.3375, 0.6767, 0.96], ["O", 0.7417, 0.1092, 0.7495], ["O", 0.4381, 0.8289, 0.7056], ["O", 0.4535, 0.2453, 0.7527], ["Sc", 0.8497, 0.7734, 0.8781], ["O", 0.0012, 0.4914, 0.9594], ["O", 0.2371, 0.1815, 0.9025], ["O", 0.9901, 0.4838, 0.6572], ["O", 0.8063, 0.3887, 0.7663], ["Ti", 0.9865, 0.6922, 0.71], ["O", 0.5146, 0.3904, 0.7017], ["Sc", 0.1676, 0.9725, 0.8976], ["O", 0.9391, 0.3021, 0.7058], ["Ti", 0.3176, 0.8714, 0.6793], ["Ti", 0.5423, 0.0295, 0.8905], ["O", 0.9798, 0.9899, 0.96], ["O", 0.4964, 0.9519, 0.6568], ["O", 0.7755, 0.9837, 0.6995], ["Ti", 0.0842, 0.9543, 0.8299], ["O", 0.1548, 0.713, 0.6998], ["O", 0.3585, 0.4971, 0.8271], ["O", 0.9757, 0.7087, 0.7504], ["Ti", 0.5102, 0.245, 0.6802], ["O", 0.4816, 0.5239, 0.6528], ["O", 0.6622, 0.3107, 0.9603], ["O", 0.4952, 0.3775, 0.81], ["O", 0.0233, 0.3891, 0.9108], ["O", 0.4724, 0.9944, 0.9609], ["O", 0.4304, 0.3665, 0.8624], ["O", 0.5549, 0.8119, 0.7656], ["O", 0.959, 0.8494, 0.7067], ["O", 0.6637, 0.1503, 0.9157], ["O", 0.8465, 0.517, 0.7048], ["O", 0.9819, 0.0005, 0.6535], ["O", 0.97, 0.1348, 0.9113], ["Ti", 0.2747, 0.2948, 0.8309], ["O", 0.1728, 0.8158, 0.9583], ["Ti", 0.3755, 0.35, 0.901], ["O", 0.002, 0.0995, 0.7446], ["O", 0.6421, 0.6761, 0.8092], ["Ti", 0.7111, 0.1115, 0.8361], ["Sc", 0.7826, 0.4295, 0.8686], ["O", 0.2475, 0.6582, 0.8517], ["Ti", 0.6151, 0.9979, 0.7773], ["O", 0.184, 0.3424, 0.8628], ["Sc", 0.3811, 0.6834, 0.739], ["Ti", 0.0542, 0.1729, 0.7867], ["Ti", 0.8623, 0.0188, 0.9395], ["Ti", 0.8566, 0.8592, 0.6733], ["O", 0.1778, 0.3728, 0.9595], ["O", 0.488, 0.8434, 0.9121], ["O", 0.0251, 0.9758, 0.7893], ["O", 0.1835, 0.9441, 0.7507], ["Ti", 0.6665, 0.5001, 0.9377], ["O", 0.7504, 0.0284, 0.8054], ["O", 0.8002, 0.8131, 0.7552], ["O", 0.5906, 0.1917, 0.8635], ["O", 0.7645, 0.888, 0.9032], ["O", 0.9872, 0.7961, 0.9076], ["O", 0.9381, 0.7894, 0.8368], ["Ti", 0.6063, 0.7644, 0.9196], ["Sc", 0.0001, 0.6528, 0.9328], ["Ti", 0.174, 0.4888, 0.9324], ["O", 0.7099, 0.5587, 0.8586], ["O", 0.7912, 0.3313, 0.8278], ["Ti", 0.1145, 0.7093, 0.8428], ["O", 0.6338, 0.5174, 0.76], ["O", 0.375, 0.0469, 0.6998], ["Ti", 0.984, 0.9121, 0.7508], ["O", 0.2909, 0.1321, 0.8324], ["O", 0.8101, 0.1969, 0.6539], ["O", 0.3809, 0.1947, 0.6527], ["O", 0.1894, 0.6748, 0.9164], ["O", 0.8126, 0.4696, 0.9135], ["Sc", 0.8458, 0.3175, 0.9345], ["O", 0.0214, 0.9947, 0.8696], ["Ti", 0.9092, 0.4039, 0.7964], ["O", 0.5154, 0.6534, 0.8665], ["O", 0.2981, 0.5218, 0.7043], ["O", 0.0742, 0.1519, 0.8271], ["Ti", 0.5965, 0.8746, 0.6841]]}, "definitions": "The barrier for holes is the channel's valence edge less the insulator's, and that for electrons is the insulator's conduction edge less the channel's. By our own rule, the glass's valence edge passes over one filled level for every 20 anions, which in oxides usually puts it 0.2 to 0.7 eV under the highest, and with nitrogen can put it further. Its conduction edge passes over up to as many empty levels that are spread over fewer than ten atoms.", "run_times": ["r²SCAN and HSE06 on the channel's crystal (4 atoms): 11 s on 16 vCPUs (Intel Xeon).", "melt, quench and vibrations of the glass with PET-MAD, 6 runs (116 atoms): 2,890 to 3,212 s each on 4 vCPUs (AMD EPYC).", "r²SCAN relaxation of the glass in the DFT code, 6 runs (116 atoms): 188 to 432 s each on 16 vCPUs (AMD EPYC, Intel Xeon).", "levels of the glass in the DFT code, once with HSE06 and twice with dielectric-dependent PBE0, 6 runs (116 atoms): 326 to 582 s each on 16 vCPUs (AMD EPYC, Intel Xeon).", "melt and quench of the insulator on the channel with PET-MAD, 10 runs (293 atoms): 1,349 to 1,757 s each on 16 vCPUs (AMD EPYC, Intel Xeon).", "r²SCAN relaxation of the stack in the DFT code, 10 runs (383 atoms): 433 to 1,318 s each on 16 vCPUs (Intel Xeon)."]}